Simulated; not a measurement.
{"formula": "VRh4Ge2", "space_group": "R-3m", "property": "magnetic moments under pressure", "method": {"name": "r²SCAN, from cells of slightly less and more volume with the shape and atoms relaxed, at 0 K", "program": "dft", "known_error": "In our tests of r²SCAN on three strongly magnetic metals, the net moment's fall with pressure was within 12% of the measured one in two of them, but three times too small in YFe₂, and in 29 crystals whose d ln m/d ln V was 1 or more, another meta-GGA found no magnetic order in half, and typically differed by a factor of two in the rest."}, "notes": ["The remaining notes are on the crystal's structure and ground state.", "r²SCAN can give a metal moments that are too large, or that the real one lacks, and can choose the wrong order."], "caution": "Some of these results are doubtful; see the notes after them.", "structure": {"cell": {"a": 4.168, "c": 20.425}, "sites": [["V", "3a", 0, 0, 0], ["Rh", "6c", 0, 0, 0.124], ["Rh", "6c", 0, 0, 0.3739], ["Ge", "6c", 0, 0, 0.2455]], "relaxed_in": "r²SCAN", "starting_structure": "a calculated one from the Alexandria database"}, "values": {"log_moment_slope_with_log_volume": 0.9, "hydrostatic_bulk_modulus_GPa": 201}, "ground_state": {"method": "r²SCAN", "program": "dft", "energy_above_hull_meV_per_atom": 36, "magnetic_order": "antiferromagnetic"}, "notes_on_the_results": {"notes": ["With 2% less and more volume (steps of 0.02 in ln V), and the shape and atoms relaxed, in the same magnetic order, the pressure changes by +4.23 and −3.83 GPa, which is a bulk modulus of 201 GPa. Each 1% of volume changes a by 0.32% and c by 0.37%.", "The integral of the spin density's size, which is 0.21 μB per atom, changes by −1.76% when squeezed and by +1.85% when stretched, so d ln m/d ln V is 0.90.", "Its elastic constants didn't settle whether the structure is mechanically stable, and these results are for it with its symmetry kept."]}, "run_times": {"this_property": ["r²SCAN relaxation in a fixed cell, 7 runs (14 atoms, 432 k-points, spin-polarised): from 44 s (2 steps) to 67 s (4 steps) on 16 vCPUs (AMD EPYC), summing to 6.3 min."]}}